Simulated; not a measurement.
{"material": "amorphous SiO₂/largely crystalline HfO₂ with an oxide layer of 50% La and 50% Pm", "family": "dipole layers between amorphous silica and largely crystalline hafnia", "design": {"dopant": "La", "codopant": "Pm", "share": 50}, "added_cations_1e14_per_cm2": {"La": 3.63, "Pm": 3.63}, "method": "Learned potentials made this structure. NEP89 quenched the two films, and PET-MAD relaxed them, and then, with every mass set to 25 u, melted the middle of the stack at 5000 K, held it at 3200 K for 4.5 ps, cooled it to 1400 K in 9 ps and then to 100 K, and relaxed it. r²SCAN in our DFT code at 500 eV (PAW, Γ point, dipole correction) then relaxed it for up to 12 steps, towards 0.12 eV/Å. Atoms tagged 0 stayed where the potentials put them, and those tagged 2 moved as one body. The undoped stacks' and crystalline oxides' values were calculated beforehand in our DFT code, with the same PAW files. A threshold shift is the vacuum step of a blank, which is the same stack with a layer of HfO₂, less this stack's. The learned potential is poor for open 4f shells, so it melted La in place of Pm, and only the DFT relaxation tells the two apart. There Pm is trivalent, with its 4f electrons held in the core, so their levels are left out of the gap.", "check_against_measurements": "This method missed its check: for six elements, differences between mean shifts were 0.32 V off, where 0.25 was allowed and predicting no change gives 0.44. That supports a large change's direction, and not its size. The other quantities are unchecked. No measured shift was compared for Pm.", "limits": "There is no silicon channel, gate metal or fixed charge, and the layer was put at the interface by hand. The potentials have no explicit long-range electrostatics. PET-MAD's energies favour large dipoles more than r²SCAN's do, so it probably exaggerates differences between layers. The slab's free faces can set its gap. The melt's height is fixed by an assumed volume for each oxide, which the added thickness mostly repeats.", "note": "This is one small glass. Its step scatters from glass to glass by 0.6 to 1.2 V, depending on the layer, so only the mean of many is a prediction. A state's shares are as our DFT code divides it among the atoms, and another division would give other shares.", "caution": "Some of these results are doubtful; see the notes after them.", "zero_of_the_shifts": "The blank only adds HfO₂ to HfO₂, which should shift nothing, yet its vacuum step lies 0.26 ± 0.05 V from that of the stack with no layer, for an unknown cause. So the zero of these shifts is unsure by about that much, and those from the blank were mostly more negative than the measured ones.", "threshold_shift_of_all_cells_V": {"mean": -0.675, "standard_error": 0.064, "cells": 128, "mean_from_the_stack_with_no_layer": -0.411}, "r2SCAN": {"vacuum_step_hafnia_less_silica_eV": -0.422, "slab_gap_eV": 4.134, "highest_filled_state_shares": {"O": 0.92, "Si": 0.0, "Hf": 0.01, "Pm": 0.01, "La": 0.05}, "lowest_empty_state_shares": {"O": 0.45, "Si": 0.0, "Hf": 0.54, "Pm": 0.01, "La": 0.0}, "threshold_shift_V": -1.204, "largest_force_left_eV_per_angstrom": 0.524, "dopants": {"La": {"effective_coordination_number": 5.02, "oxygen_bond_angstrom": 2.419, "share_of_its_oxygens_on_Si": 0.43, "share_of_its_oxygens_on_Hf": 0.57}, "Pm": {"effective_coordination_number": 4.79, "oxygen_bond_angstrom": 2.337, "share_of_its_oxygens_on_Si": 0.33, "share_of_its_oxygens_on_Hf": 0.67}}, "Si_O_Si_bridges": 42, "oxygens_on_one_Si": 12, "O_O_bonds": 0}, "structure_from_the_learned_potentials": {"cell_angstrom": [10.5, 10.5, 29.0], "elements": "O Si O O O O O O O O O O O Si Si Si O O Si Si O O O O Si Si O Si Si O Si O Si O O O O Si O Si Si O O O Si O O O O O Si O O O O O O O Si O Si O Si O O Si Si Si Si O O O O Hf O O O Hf O O O Hf O O Hf O O Hf Hf O O Hf O O O O Hf O O O O Hf Hf O Hf O Hf Hf O Hf O O O Hf O O Hf O O Hf O O O Hf Hf O Hf O O O O Hf Hf O O Hf O O O O O Hf O O O O Pm Pm O O O O Pm O O O O O La Pm O La La La", "tags": "10011000111011110011001000001110011011000111110101101001111000011100110012112122211122112221111112212122222121121222112122112111221221122111222111111111111111111111", "positions_angstrom": [[8.074, 0.028, 11.24], [8.002, 7.991, 5.91], [7.133, 3.147, 7.281], [7.889, 6.472, 9.318], [0.62, 4.47, 9.417], [8.863, 3.274, 5.373], [6.727, 7.056, 5.523], [1.797, 2.548, 8.36], [0.085, 10.218, 11.427], [3.958, 6.741, 11.747], [1.671, 6.789, 10.468], [3.029, 1.208, 6.446], [9.201, 8.55, 10.015], [6.726, 0.734, 10.768], [7.627, 4.093, 15.344], [2.772, 7.718, 11.232], [7.755, 9.486, 5.248], [6.931, 1.698, 5.024], [4.367, 5.211, 11.324], [2.784, 10.157, 12.83], [6.109, 5.636, 7.656], [7.339, 0.576, 7.384], [8.234, 3.202, 16.536], [2.779, 5.827, 8.262], [5.842, 5.8, 6.069], [6.678, 1.872, 8.151], [9.803, 2.257, 7.829], [6.895, 0.259, 5.826], [4.722, 9.122, 9.377], [10.4, 0.186, 15.553], [9.045, 6.448, 16.46], [10.271, 7.116, 8.041], [10.006, 3.238, 6.51], [2.245, 0.856, 11.865], [10.008, 5.142, 12.126], [5.298, 10.439, 5.828], [5.647, 5.304, 10.24], [5.52, 0.562, 13.294], [10.113, 4.796, 6.956], [2.876, 5.554, 6.662], [8.895, 7.682, 8.699], [4.684, 4.309, 12.591], [0.117, 1.872, 13.122], [5.732, 10.173, 10.07], [9.212, 9.361, 11.452], [6.091, 3.72, 15.182], [8.03, 8.326, 7.494], [3.062, 4.6, 10.539], [1.516, 6.285, 6.077], [6.03, 1.496, 12.017], [0.641, 1.191, 11.75], [4.183, 9.732, 7.993], [7.08, 1.943, 9.706], [0.881, 2.665, 5.861], [4.234, 6.1, 5.938], [9.148, 8.661, 12.895], [2.195, 8.61, 12.491], [3.4, 8.83, 10.247], [1.964, 5.398, 9.633], [3.01, 3.944, 6.468], [10.464, 6.344, 6.617], [6.355, 4.455, 5.254], [4.367, 0.51, 7.031], [0.01, 6.055, 15.882], [0.203, 2.123, 10.468], [6.266, 6.316, 9.101], [2.219, 2.569, 6.78], [7.271, 3.165, 5.668], [0.394, 2.855, 9.06], [5.52, 7.737, 9.154], [9.401, 7.14, 5.611], [5.075, 1.674, 7.934], [7.303, 0.2, 16.228], [9.151, 10.084, 23.548], [2.147, 3.48, 18.75], [1.113, 10.165, 19.433], [5.651, 8.62, 22.155], [9.26, 6.696, 19.814], [2.151, 0.843, 21.968], [2.152, 3.369, 22.156], [7.402, 0.878, 23.924], [1.53, 1.519, 15.524], [2.518, 5.59, 15.157], [9.236, 8.766, 19.207], [7.4, 7.502, 22.444], [3.9, 6.128, 23.916], [6.214, 4.61, 18.97], [4.473, 3.651, 18.655], [2.152, 10.086, 23.549], [3.902, 8.936, 23.976], [9.149, 0.838, 21.965], [5.607, 0.78, 19.813], [2.329, 8.272, 16.41], [9.004, 0.794, 18.405], [2.457, 1.215, 17.239], [3.963, 2.214, 20.261], [8.112, 9.64, 17.654], [3.902, 0.878, 23.92], [2.152, 8.619, 22.157], [1.794, 6.063, 18.253], [5.652, 6.095, 21.963], [1.7, 5.164, 20.024], [3.901, 2.253, 22.449], [9.151, 3.364, 22.16], [5.651, 4.837, 23.545], [7.398, 3.688, 23.975], [3.9, 7.504, 22.446], [1.779, 4.656, 16.816], [7.4, 8.936, 23.971], [4.271, 4.226, 14.607], [5.099, 8.665, 15.623], [0.403, 3.685, 23.975], [3.988, 7.614, 20.417], [5.652, 10.087, 23.548], [9.153, 8.615, 22.157], [0.399, 6.126, 23.925], [9.815, 0.126, 20.042], [7.33, 7.112, 20.315], [9.155, 6.088, 21.964], [2.24, 1.382, 19.341], [2.146, 6.092, 21.966], [3.902, 3.687, 23.974], [10.207, 4.794, 19.796], [4.0, 7.117, 16.114], [0.401, 7.498, 22.45], [0.369, 1.92, 20.286], [5.449, 6.382, 19.748], [7.302, 1.931, 20.344], [0.402, 8.935, 23.976], [7.401, 6.129, 23.916], [2.59, 2.947, 14.518], [2.151, 4.836, 23.548], [7.4, 2.251, 22.45], [0.637, 7.215, 20.355], [8.761, 6.031, 17.983], [0.402, 2.25, 22.449], [5.651, 3.37, 22.154], [8.798, 8.072, 16.249], [3.82, 4.237, 16.829], [0.549, 3.192, 16.168], [5.654, 0.844, 21.967], [9.151, 4.835, 23.548], [0.399, 0.876, 23.92], [6.47, 9.819, 18.71], [4.96, 1.406, 14.517], [7.889, 5.73, 15.529], [0.624, 8.554, 14.895], [7.922, 4.662, 11.738], [7.058, 6.406, 12.462], [8.451, 3.628, 13.995], [3.792, 10.421, 19.181], [5.025, 6.132, 14.732], [2.484, 8.39, 18.914], [5.528, 1.963, 18.182], [6.811, 10.178, 13.654], [2.262, 10.385, 14.34], [4.722, 7.008, 17.949], [3.835, 5.038, 19.993], [6.851, 7.774, 14.093], [8.416, 3.304, 18.8], [4.379, 10.039, 12.707], [0.486, 4.312, 13.762], [8.515, 1.169, 14.59], [4.902, 0.261, 16.546]]}, "structure_after_r2SCAN": {"cell_angstrom": [10.5, 10.5, 29.0], "elements": "O Si O O O O O O O O O O O Si Si Si O O Si Si O O O O Si Si O Si Si O Si O Si O O O O Si O Si Si O O O Si O O O O O Si O O O O O O O Si O Si O Si O O Si Si Si Si O O O O Hf O O O Hf O O O Hf O O Hf O O Hf Hf O O Hf O O O O Hf O O O O Hf Hf O Hf O Hf Hf O Hf O O O Hf O O Hf O O Hf O O O Hf Hf O Hf O O O O Hf Hf O O Hf O O O O O Hf O O O O Pm Pm O O O O Pm O O O O O La Pm O La La La", "tags": "10011000111011110011001000001110011011000111110101101001111000011100110012112122211122112221111112212122222121121222112122112111221221122111222111111111111111111111", "positions_angstrom": [[8.06, 0.057, 11.239], [8.002, 7.991, 5.91], [7.133, 3.147, 7.281], [7.905, 6.465, 9.289], [0.605, 4.449, 9.365], [8.863, 3.274, 5.373], [6.727, 7.056, 5.523], [1.797, 2.548, 8.36], [0.051, 10.194, 11.446], [3.928, 6.656, 11.684], [1.624, 6.723, 10.441], [3.029, 1.208, 6.446], [9.175, 8.586, 9.988], [6.702, 0.724, 10.742], [7.542, 4.014, 15.224], [2.748, 7.644, 11.165], [7.755, 9.486, 5.248], [6.931, 1.698, 5.024], [4.362, 5.136, 11.233], [2.697, 10.073, 12.709], [6.109, 5.636, 7.656], [7.339, 0.576, 7.384], [8.113, 3.114, 16.419], [2.779, 5.827, 8.262], [5.842, 5.8, 6.069], [6.678, 1.872, 8.151], [9.803, 2.257, 7.829], [6.895, 0.259, 5.826], [4.721, 9.09, 9.361], [10.168, 0.097, 15.374], [8.903, 6.465, 16.07], [10.271, 7.116, 8.041], [10.006, 3.238, 6.51], [2.215, 0.809, 11.76], [9.773, 4.852, 11.832], [5.298, 10.439, 5.828], [5.646, 5.237, 10.166], [5.361, 0.545, 13.158], [10.113, 4.796, 6.956], [2.876, 5.554, 6.662], [8.895, 7.682, 8.699], [4.74, 4.18, 12.435], [0.141, 1.818, 13.128], [5.736, 10.146, 10.04], [9.171, 9.358, 11.437], [6.082, 3.487, 14.891], [8.03, 8.326, 7.494], [3.039, 4.531, 10.477], [1.516, 6.285, 6.077], [5.941, 1.509, 11.932], [0.618, 1.169, 11.721], [4.183, 9.732, 7.993], [7.084, 1.947, 9.7], [0.881, 2.665, 5.861], [4.234, 6.1, 5.938], [9.097, 8.625, 12.857], [2.121, 8.521, 12.4], [3.382, 8.757, 10.187], [1.94, 5.35, 9.598], [3.01, 3.944, 6.468], [10.464, 6.344, 6.617], [6.355, 4.455, 5.254], [4.367, 0.51, 7.031], [-0.285, 6.33, 15.124], [0.177, 2.085, 10.444], [6.293, 6.306, 9.098], [2.219, 2.569, 6.78], [7.271, 3.165, 5.668], [0.382, 2.838, 9.054], [5.531, 7.717, 9.147], [9.401, 7.14, 5.611], [5.075, 1.674, 7.934], [7.025, 0.092, 16.082], [9.028, 9.826, 23.24], [2.061, 3.233, 18.549], [1.002, 9.916, 19.092], [5.527, 8.363, 21.846], [9.163, 6.5, 19.474], [2.027, 0.586, 21.66], [2.028, 3.111, 21.848], [7.278, 0.62, 23.615], [1.256, 1.457, 15.19], [2.453, 5.437, 15.102], [9.116, 8.571, 18.902], [7.277, 7.244, 22.136], [3.776, 5.87, 23.607], [6.227, 4.386, 18.738], [4.537, 3.365, 18.48], [2.028, 9.828, 23.241], [3.779, 8.678, 23.667], [9.026, 0.58, 21.657], [5.482, 0.478, 19.545], [2.133, 8.187, 16.26], [8.859, 0.632, 18.179], [2.219, 1.143, 16.918], [3.861, 1.925, 19.981], [7.906, 9.501, 17.424], [3.778, 0.62, 23.611], [2.028, 8.361, 21.849], [1.74, 5.775, 17.916], [5.528, 5.837, 21.654], [1.597, 4.935, 19.72], [3.777, 1.995, 22.14], [9.027, 3.106, 21.851], [5.528, 4.579, 23.236], [7.274, 3.43, 23.666], [3.776, 7.246, 22.138], [1.911, 4.206, 16.638], [7.276, 8.678, 23.663], [4.245, 4.027, 14.452], [4.814, 8.551, 15.27], [0.279, 3.427, 23.666], [3.843, 7.379, 20.108], [5.528, 9.829, 23.24], [9.029, 8.357, 21.848], [0.275, 5.868, 23.616], [9.717, -0.129, 19.753], [7.225, 6.877, 19.993], [9.031, 5.83, 21.655], [2.115, 1.132, 19.011], [2.022, 5.834, 21.657], [3.778, 3.429, 23.666], [10.092, 4.558, 19.501], [3.774, 6.983, 15.858], [0.277, 7.241, 22.141], [0.238, 1.681, 19.974], [5.327, 6.184, 19.438], [7.15, 1.7, 20.052], [0.278, 8.677, 23.668], [7.277, 5.871, 23.607], [2.433, 2.939, 14.412], [2.027, 4.578, 23.239], [7.276, 1.993, 22.141], [0.549, 6.993, 20.015], [8.954, 5.949, 17.586], [0.278, 1.992, 22.14], [5.527, 3.112, 21.846], [8.504, 8.06, 15.977], [3.905, 3.805, 16.626], [0.344, 3.154, 15.916], [5.53, 0.586, 21.659], [9.028, 4.578, 23.24], [0.275, 0.618, 23.612], [6.332, 9.469, 18.562], [4.684, 1.389, 14.317], [7.65, 5.649, 15.385], [0.41, 8.554, 14.712], [7.662, 4.513, 11.781], [6.968, 6.407, 12.284], [8.411, 3.614, 13.879], [3.639, 10.178, 18.752], [4.921, 5.931, 14.597], [2.322, 8.129, 18.63], [5.448, 1.643, 17.923], [6.652, 10.173, 13.528], [2.124, 10.291, 14.199], [4.558, 6.815, 17.65], [3.771, 4.804, 19.694], [6.659, 7.72, 13.934], [8.407, 3.026, 18.64], [4.288, 9.964, 12.549], [0.326, 4.403, 13.58], [8.281, 1.136, 14.535], [4.536, 0.077, 16.31]]}, "notes_on_the_results": {"known_limit": "Where our DFT code holds a lanthanide's 4f shell in the core, it uses pslibrary's PAW files with an added f projector. That projector was set by agreement with VASP, so a repeat in VASP isn't wholly independent. "}, "run_times": ["melt and quench of 2 cells with the learned potential PET-MAD, 64 runs (164 atoms): 2,078 to 4,706 s each on 4 vCPUs (AMD EPYC, Intel Xeon).", "r²SCAN relaxation in our DFT code, 128 runs (164 atoms): 149 to 1,070 s each on 16 vCPUs (AMD EPYC, Intel Xeon).", "HSE06 single point in our DFT code, 4 runs (164 atoms): 526 to 915 s each on 16 vCPUs (AMD EPYC, Intel Xeon)."]}